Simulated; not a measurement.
{"formula": "Ti7SiN8", "space_group": "Fm-3m", "property": "dilute substitutional solute", "of": {"solute": "Co"}, "method": {"name": "r²SCAN supercell, relaxed in a fixed cell and corrected for its strain", "program": "dft", "known_error": "In pure non-magnetic metals, plain r²SCAN missed 22 measured heats of solution by 0.13 eV on average and up to 0.5, 32 changes of volume by 0.6 Å³ and up to 3.8, with transition metals' the worst, and 18 bindings with a vacancy by 0.07 eV and up to 0.2, and all three heats at saturation were 0.3 to 0.7 eV too high; no compound was checked."}, "notes": ["One atom of Co took the place of one of Si or Ti or N in a supercell of 96 atoms that repeats every 10.3 Å, and the atoms were relaxed in the fixed cell. Each of five unlike sites was calculated.", "No site between the atoms was calculated. Each relaxation kept its starting symmetry, so a lower form with less would have been missed. Zero-point motion and the entropy of vibrations are left out.", "An element's sites are numbered in the order in which the structure lists them."], "structure": {"cell": {"a": 8.403}, "sites": [["Ti", "4a", 0, 0, 0], ["Ti", "24d", 0, 0.25, 0.25], ["Si", "4b", 0.5, 0.5, 0.5], ["N", "8c", 0.25, 0.25, 0.25], ["N", "24e", 0.2688, 0, 0]], "relaxed_in": "r²SCAN", "starting_structure": "an ordered model of a disordered alloy, made by putting other elements into a structure from the Materials Project or the Crystallography Open Database and relaxing it with the learned potential PET-OMat"}, "values": {"replaces": "Si", "heat_of_solution_from_its_element_eV": -0.89, "chemical_potential_of_the_replaced_atom_for_that_heat_from_its_element_eV": 0.0, "heat_of_solution_at_saturation_eV": 0.31, "change_of_volume_Å3_per_solute_atom": 2.1, "solute_moment_μB": 2.0}, "ground_state": {"method": "r²SCAN", "program": "dft", "energy_above_hull_meV_per_atom": 175, "magnetic_order": "none"}, "notes_on_the_results": {"notes": ["Its heat of solution on Si is −0.89 eV, counted from ferromagnetic fcc Co (space group Fm-3m, lower in r²SCAN than its usual form), so dissolving it gives off heat. That is for the growth of the host that favours the solute most, with a chemical potential, counted from the element at 0 K, of 0.00 eV for Si, in equilibrium with solid Si₃N₄ from the Materials Project and solid TiN from the Materials Project. It would be 1.06 eV on Ti1, 1.89 eV on Ti2, 3.30 eV on N2 and 4.26 eV on N1, in the growth that favours each. At saturation the heat on Si is 0.31 eV, with chemical potentials, counted from the elements at 0 K, of −1.20 eV for Co and 0.00 eV for Si, in equilibrium with solid Si₃N₄ from the Materials Project, solid TiN from the Materials Project and solid CoSi₂ from the Materials Project. The higher that is, the less dissolves. The host lies 175 meV per atom above its competing phases, which set the chemical potentials. Its own atoms' are on average that much higher, and one element's may be several times that, which would shift the heats. r²SCAN puts the magnetic metal Co too low in energy beside many of its compounds, so a heat that is counted from it may be some tenths of an eV too high, above all where the solute loses its moment.", "Relaxing moves the nearest atoms: 6 N by 0.23 Å outwards on average. By the cell's stress and the host's bulk modulus, each atom of Co would swell the crystal by 2.1 Å³, or 22% of a mean atom's volume. The Co has a moment of 2.04 μB. A real solute's may fluctuate or be screened, which this calculation can't show, and its size and heat depend on it. The cell has a net moment of 3.29 μB, along the solute's."]}, "run_times": {"this_property": ["Choice of a supercell: 2 s on 16 vCPUs (AMD EPYC).", "r²SCAN single point, 3 runs (16 atoms, 1,152 k-points): 61 to 81 s each on 4 vCPUs (AMD EPYC), summing to 3.4 min.", "r²SCAN single point, 10 runs (96 atoms): from 75 s (3×3×3 k-mesh, spin-polarised) to 8.6 min (192 k-points, spin-polarised) on 16 vCPUs (AMD EPYC), summing to 43 min.", "r²SCAN relaxation in a fixed cell, 17 runs (96 atoms, 3×3×3 k-mesh): from 51 s (4 steps) to 8.0 min (spin-polarised, 11 steps) on 16 vCPUs (AMD EPYC), summing to 47 min.", "Together these used 24 vCPU-hours.", "Its runs, timed or not, include those on the perfect crystal, but not any shared ones behind its elements' energies and its competing phases."]}}